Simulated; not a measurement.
{"formula": "SrSe", "space_group": "P6_3/mmc", "property": "spin–orbit splittings at the band edges", "method": {"name": "r²SCAN with spin–orbit coupling", "program": "dft", "known_error": "In our tests on 11 semiconductors with no atom heavier than tellurium, r²SCAN's split-off energies were typically 5% under the measured ones (in Carrier and Wei, arXiv:cond-mat/0403409), while its gaps are usually too narrow, and its spin splittings have had only one test against measurement (Sakano et al., arXiv:1205.3005)."}, "notes": ["The bands, and so the gap, were made self-consistent with spin–orbit coupling, with no atom moved.", "The crystal has an inversion, which with time reversal keeps every level twofold, so no band's spins are split.", "The remaining notes are on the crystal's structure and ground state.", "The gap in r²SCAN+rVV10 is typically 20 to 30% too narrow, by our tests."], "caution": "Some of these results are doubtful; see the notes after them.", "structure": {"cell": {"a": 4.329, "c": 7.586}, "sites": [["Sr", "2a", 0, 0, 0], ["Se", "2c", "1/3", "2/3", 0.25]], "relaxed_in": "r²SCAN+rVV10", "starting_structure": "a calculated one from the Alexandria database"}, "values": {"r²SCAN_gap_without_the_coupling_eV": 2.85, "r²SCAN_gap_with_the_coupling_eV": 2.72, "valence_top_at": "Γ", "conduction_bottom_at": "M", "valence_spin_splitting_meV": 0, "valence_spin_splitting_coefficient_α_eV_Å": 0, "conduction_spin_splitting_meV": 0, "conduction_spin_splitting_coefficient_α_eV_Å": 0}, "measured": ["Measured on SrSe (Fm-3m): band gap 3.81 eV (single crystal, optical spectra).", "Measured on SrSe (NaCl type, Fm-3m): optical gap 3.73 eV (300 K, absorption edge)."], "ground_state": {"method": "r²SCAN+rVV10", "program": "dft", "energy_above_hull_meV_per_atom": 96, "magnetic_order": "none"}, "notes_on_the_results": {"notes": ["Without the coupling, the valence edge at Γ has three levels within 328 meV. With it, the second pair of levels there lies 153 meV lower than the first, and the third 574 meV lower. The closest fit to one threefold level has a split-off energy of 397 meV. That doesn't count as a value, since levels so far apart may be unrelated, and fit by chance.", "Without the coupling, the conduction edge isn't a threefold level that lies clear of the other bands, so it gets no split-off energy.", "The remaining notes are on the crystal's structure and ground state.", "The crystal lies 96 meV per atom above another structure of this formula, a measured one (COD 9008729) in space group Fm-3m."]}, "run_times": {"this_property": ["r²SCAN single point, 2 runs (4 atoms): 5 s (81 k-points) and 7 s (405 k-points) on 4 vCPUs (AMD EPYC).", "r²SCAN single point with band energies, 2 runs (4 atoms, 81 k-points): 5 s (bands at 8 k-points) and 9 s (bands at 65 k-points) on 4 vCPUs (AMD EPYC).", "r²SCAN+SOC single point with band energies (4 atoms, 81 k-points, with a search for the band edges over many further k-points): 5 s on 16 vCPUs (AMD EPYC).", "Together these used 3.1 vCPU-minutes."]}}